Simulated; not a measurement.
{"material": "amorphous Si₅₇Al₃₈B₅ oxide", "family": "silicate glasses and oxynitrides", "design": {"base": "Si", "second": "Al", "second_percent": 38, "third": "B", "third_percent": 5, "fourth": null, "fourth_percent": 0, "nitrogen": 0}, "nominal_atomic_percent": {"Al": 13.64, "B": 1.8, "O": 64.09, "Si": 20.47}, "method": "One cell of this glass, which learned potentials quenched from the melt and DFT then relaxed. One cell's values scatter about the glass's. Springs kept the hot anions from pairing. So fast a quench leaves more disorder than a real glass has, and the composition may really crystallise or unmix. VASP then calculated the cells in r²SCAN+rVV10 at one k-point, without spin. A learned potential proposes how the ions follow a strain or a field, and directions in which it slides are pinned. That can leave one cell's modulus a fifth too high. The moduli are Voigt's averages, an upper bound. Neighbours are counted within 1.32 times the cation's usual distance to its three nearest anions, and their means are over the cations. The mean bond length averages each kind of bond's median. The formation energy is from the elements' crystals and molecules, with no correction. The electrons' responses are plain r²SCAN's. The spectrum is of independent electrons on a finer mesh, with the empty bands raised by HSE06's shift. Tauc's line is fitted where α is 30,000 to 200,000 per cm, and no gap is given where it ends well below the cells' lowest transitions. The index is at 633 nm, from ε∞ in a finite field, with that spectrum's dispersion.", "check_against_measurements": {"summary": "Against measurements on dense films and bulk glasses of oxides and oxynitrides, this method's mean error, and its root-mean-square error in a change, were: density 1% low and 5% (45 cases); Young's modulus 18% low and 21% (29 cases); index 1% high and 3% (34 cases); dielectric constant κ 3% low and 37% (76 cases); Tauc gap 13% low and 23% (31 cases, and 1 with no value). Over amorphous materials of all sorts, they were 1% high and 2% for 50 bond lengths, and 1% high and 13% for 53 coordination numbers. No formation energy or thermal conductivity was compared.", "properties": {"density": {"bar": "met", "least_change_taken_as_resolved": "12%"}, "Young's modulus": {"bar": "missed, with an error in a change of 21% (23% among films), against a bar of 11% and 64% for predicting no change", "least_change_taken_as_resolved": "26%"}, "refractive index": {"bar": "missed, with an error in a change of 4.1% among films, against a bar of 3.5% and 19% for predicting no change", "least_change_taken_as_resolved": "7%"}, "dielectric constant κ": {"bar": "missed, with an error in a change of 37% (45% among films), against a bar of 15% and 90% for predicting no change", "least_change_taken_as_resolved": "57%"}, "Tauc gap": {"bar": "missed, with an error in a change of 23%, against a bar of 9% and 39% for predicting no change", "least_change_taken_as_resolved": "26%"}, "mean bond length": {"bar": "missed, with an error in a change of 2.7% among films, against a bar of 2% and 22% for predicting no change", "least_change_taken_as_resolved": "4%"}, "mean coordination number": {"bar": "missed, with an error in a change of 13% (15% among films), against a bar of 10% and 69% for predicting no change", "least_change_taken_as_resolved": "17%"}}}, "atoms_in_the_cell": {"Al": 14, "B": 2, "O": 66, "Si": 21}, "density_g_per_cm3": 2.255, "youngs_modulus_gpa": 58.344, "mean_coordination": 3.919, "mean_bond_length_angstrom": 1.666, "formation_energy_ev_per_atom": -2.992, "static_dielectric_constant": 4.408, "refractive_index": 1.486, "tauc_gap_ev": 6.546, "bulk_modulus_gpa": 32.853, "shear_modulus_gpa": 24.229, "electronic_dielectric_constant": 2.184, "hse06_gap_between_levels_at_gamma_ev": 5.837, "failures": [], "structure_from_the_learned_potential": {"cubic_cell_side_angstrom": 11.478, "positions_angstrom": {"Al": [[0.647, 5.133, 6.152], [2.666, 6.694, 2.193], [10.443, 3.925, 3.835], [2.604, 7.327, 5.288], [9.538, 7.589, 0.449], [5.73, 2.099, 9.904], [3.681, 3.679, 9.771], [7.81, 1.317, 2.135], [5.878, 3.581, 0.984], [0.002, 8.961, 1.899], [2.232, 4.463, 4.251], [8.76, 2.176, 11.247], [8.258, 7.554, 7.044], [3.131, 9.35, 0.814]], "B": [[8.959, 0.018, 4.219], [9.278, 7.168, 3.111]], "O": [[1.746, 10.068, 1.769], [1.119, 11.364, 3.951], [4.161, 10.911, 9.143], [7.151, 6.722, 6.068], [4.416, 10.246, 0.214], [0.714, 10.758, 6.413], [4.188, 0.716, 6.823], [1.963, 0.677, 8.247], [5.983, 0.606, 10.65], [10.859, 0.018, 8.496], [4.078, 2.04, 9.089], [10.105, 11.33, 4.968], [0.47, 4.569, 4.435], [5.141, 3.514, 10.834], [11.444, 9.044, 4.499], [8.176, 8.275, 11.219], [8.678, 1.2, 3.649], [1.057, 6.126, 10.781], [8.018, 6.783, 2.857], [6.888, 4.84, 4.247], [9.848, 3.464, 11.178], [7.808, 7.901, 8.609], [9.055, 2.394, 7.473], [0.435, 4.354, 1.085], [2.846, 5.394, 1.112], [0.589, 0.981, 1.583], [5.007, 5.015, 6.089], [2.602, 6.161, 3.878], [9.827, 7.997, 6.486], [5.421, 6.797, 3.458], [5.838, 9.326, 3.21], [9.831, 3.108, 5.153], [11.123, 8.411, 0.055], [9.915, 7.966, 2.201], [2.688, 3.127, 3.39], [6.509, 0.23, 2.452], [3.762, 8.106, 2.011], [6.593, 1.779, 6.405], [6.368, 5.113, 1.622], [10.834, 11.229, 11.026], [0.091, 1.865, 6.797], [8.958, 10.036, 9.458], [8.115, 10.396, 4.132], [1.131, 7.478, 1.712], [10.577, 10.429, 2.081], [3.735, 4.764, 8.439], [10.019, 6.768, 4.223], [4.903, 2.692, 2.058], [6.31, 9.589, 9.91], [3.603, 8.527, 4.547], [0.739, 6.939, 5.779], [7.431, 4.254, 6.769], [9.717, 4.11, 2.336], [2.381, 4.59, 6.09], [8.853, 1.107, 9.926], [9.324, 1.082, 1.137], [3.261, 6.851, 6.797], [4.637, 1.894, 4.54], [10.967, 4.381, 7.131], [2.214, 3.735, 10.623], [9.821, 5.931, 0.408], [5.814, 11.131, 5.052], [7.347, 2.523, 0.846], [2.301, 8.456, 11.058], [6.882, 2.749, 8.851], [3.147, 0.734, 2.543]], "Si": [[7.474, 2.751, 7.382], [3.681, 5.315, 6.967], [7.793, 8.963, 9.826], [10.293, 4.478, 0.84], [5.229, 10.691, 10.39], [4.701, 8.243, 3.399], [1.05, 7.573, 11.448], [9.838, 11.353, 9.728], [10.828, 7.731, 5.28], [6.601, 5.227, 5.803], [0.538, 0.478, 7.514], [1.67, 0.112, 2.451], [6.559, 10.687, 3.68], [6.674, 5.851, 2.986], [1.666, 4.826, 0.15], [5.323, 1.035, 5.715], [10.702, 0.204, 1.087], [10.338, 2.934, 6.667], [3.893, 2.098, 3.104], [0.073, 10.669, 4.94], [3.57, 0.668, 8.309]]}}, "structure_relaxed_by_dft": {"cubic_cell_side_angstrom": 11.463, "positions_angstrom": {"Al": [[0.637, 5.126, 6.157], [2.65, 6.68, 2.197], [10.428, 3.901, 3.828], [2.598, 7.33, 5.292], [9.514, 7.587, 0.465], [5.721, 2.105, 9.899], [3.671, 3.673, 9.758], [7.812, 1.334, 2.118], [5.872, 3.587, 0.975], [11.455, 8.954, 1.921], [2.222, 4.458, 4.251], [8.751, 2.179, 11.211], [8.248, 7.549, 7.029], [3.123, 9.329, 0.816]], "B": [[8.955, 0.013, 4.2], [9.262, 7.159, 3.114]], "O": [[1.745, 10.055, 1.771], [1.12, 11.373, 3.941], [4.147, 10.896, 9.15], [7.154, 6.711, 6.047], [4.41, 10.233, 0.234], [0.727, 10.729, 6.397], [4.195, 0.698, 6.817], [1.964, 0.677, 8.234], [5.966, 0.613, 10.65], [10.85, 11.46, 8.477], [4.08, 2.042, 9.073], [10.096, 11.303, 4.96], [0.462, 4.557, 4.438], [5.124, 3.52, 10.82], [11.447, 9.03, 4.464], [8.14, 8.247, 11.216], [8.672, 1.202, 3.635], [1.046, 6.112, 10.768], [8.003, 6.771, 2.864], [6.872, 4.814, 4.239], [9.832, 3.473, 11.145], [7.788, 7.888, 8.591], [9.046, 2.364, 7.465], [0.429, 4.341, 1.093], [2.837, 5.387, 1.109], [0.602, 0.994, 1.57], [5.002, 5.009, 6.077], [2.593, 6.157, 3.881], [9.811, 8.006, 6.466], [5.41, 6.785, 3.47], [5.824, 9.316, 3.187], [9.816, 3.091, 5.147], [11.093, 8.403, 0.061], [9.889, 7.978, 2.213], [2.676, 3.125, 3.381], [6.517, 0.235, 2.42], [3.749, 8.086, 2.006], [6.58, 1.784, 6.406], [6.355, 5.115, 1.617], [10.832, 11.208, 11.01], [0.1, 1.852, 6.776], [8.951, 10.002, 9.463], [8.112, 10.369, 4.097], [1.119, 7.471, 1.717], [10.566, 10.434, 2.086], [3.738, 4.759, 8.432], [10.015, 6.752, 4.218], [4.91, 2.698, 2.058], [6.3, 9.584, 9.903], [3.591, 8.526, 4.538], [0.738, 6.928, 5.774], [7.428, 4.249, 6.772], [9.693, 4.072, 2.332], [2.375, 4.597, 6.084], [8.85, 1.094, 9.909], [9.323, 1.102, 1.125], [3.262, 6.858, 6.799], [4.63, 1.908, 4.541], [10.938, 4.372, 7.133], [2.2, 3.71, 10.61], [9.805, 5.932, 0.451], [5.82, 11.131, 5.021], [7.341, 2.533, 0.824], [2.291, 8.443, 11.044], [6.889, 2.746, 8.861], [3.16, 0.737, 2.535]], "Si": [[7.471, 2.745, 7.382], [3.68, 5.319, 6.961], [7.774, 8.939, 9.818], [10.271, 4.467, 0.846], [5.218, 10.678, 10.392], [4.691, 8.233, 3.391], [1.033, 7.565, 11.431], [9.832, 11.322, 9.711], [10.821, 7.726, 5.265], [6.598, 5.213, 5.795], [0.543, 0.467, 7.496], [1.68, 0.121, 2.442], [6.558, 10.673, 3.648], [6.662, 5.842, 2.99], [1.657, 4.811, 0.15], [5.321, 1.038, 5.706], [10.696, 0.215, 1.081], [10.325, 2.916, 6.662], [3.893, 2.106, 3.101], [0.083, 10.655, 4.924], [3.569, 0.666, 8.299]]}}, "run_times": ["melt and quench on the learned potential PET-MAD-S 1.6 (with VASP's single points, to correct its pressure), 6 runs (103 atoms): 2,773 to 6,053 s each on 4 vCPUs (AMD EPYC, Intel Xeon).", "r²SCAN+rVV10 relaxation in VASP, 6 runs (103 atoms): 234 to 456 s each on 16 vCPUs (AMD EPYC, Intel Xeon).", "r²SCAN response to a field in VASP, 4 runs (103 atoms): 861 to 1,217 s each on 16 vCPUs (AMD EPYC).", "r²SCAN+rVV10 force constants in VASP, 4 runs (103 atoms): 351 to 691 s each on 16 vCPUs (AMD EPYC, Intel Xeon).", "r²SCAN+rVV10 elastic constants in VASP, 6 runs (103 atoms): 544 to 913 s each on 16 vCPUs (AMD EPYC).", "HSE06 levels in VASP, 4 runs (103 atoms): 91 to 144 s each on 16 vCPUs (AMD EPYC, Intel Xeon).", "r²SCAN optical spectrum in VASP, 4 runs (103 atoms): 426 to 821 s each on 16 vCPUs (AMD EPYC).", "r²SCAN response to a field in VASP (again, by damped steps, as the Born charges had missed their sum rule), 2 runs (103 atoms): 1,517 to 1,586 s each on 16 vCPUs (AMD EPYC)."]}